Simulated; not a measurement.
{"molecule": "VO(OH)3", "what": "How trihydroxooxovanadium ionises, takes up an electron and breaks into ions, in the gas", "formula": "H3O4V", "ligands": {"OH": "hydroxo"}, "about": "Each species is calculated as one molecule in vacuum, in its lowest form found. Molecules are chosen to fill series, and some have never been made.", "series": ["The ions of MO(OH)3, in the gas", "The ions of V(O)X3, in the gas", "The ions of VO(OH)ₙ, in the gas", "Ions by the loss of O from MO(OH)3, in the gas", "Ions by the loss of O from V(O)X3, in the gas", "Ions by the loss of O from VO(OH)ₙ, in the gas", "Ions by the loss of OH from MO(OH)3, in the gas", "Ions by the loss of X from V(O)X3, in the gas", "Ions by the loss of OH from VO(OH)ₙ, in the gas"], "method": {"program": "PySCF 2.15.1, with density fitting. Our own code converges most of its orbitals, by direct minimisation, moves the atoms, and does some of its sums in a faster order.", "structures": "Relaxed in ωB97X-D3(BJ) and def2-TZVP (def2-SVP on C and H past 12 atoms), with core potentials beyond Kr, and with diffuse s and p functions for an anion. Differences of its forces gave the harmonic vibrations. Hirshfeld's charges and spins rest on spherical, spin-restricted Hartree–Fock atoms in their ground configurations, with fractional fillings.", "search": "A neutral's shapes, conformers and spins were searched with the learned potential OrbMol-v2, and then with DFT. Each ion was relaxed in its likely spins, first in def2-SVP, from the neutral's structure, from forms that the potential proposed and, with up to 8 atoms, from stretched and bent ones. It's the lowest form that any start reached, even if its bonds changed. Other isomers weren't searched for, and may lie lower.", "energies": "Differences of single points on those structures, with all electrons and scalar relativity (X2C), in x2c-TZVPPall with diffuse s, p and d functions (on H, x2c-TZVPall with a diffuse s). Each electronic state is the lowest found in ωB97X-D3(BJ), and the other methods start from it. Open shells are unrestricted, and so is a singlet where that was found to lower it. The main method is ωB97M-V, whose VV10 term is added after convergence, and B2GP-PLYP is a double hybrid. Each species has the spin that is lowest in ωB97M-V, unless all three other functionals put another lower. PBE0, and r²SCAN more so, tend to spread a hole or an extra electron too widely, which makes such ions too stable. An anion counts only if it holds its electron, in ωB97M-V and at its own structure, since the energy of one that doesn't depends on the basis.", "CCSD(T)": "On BHandHLYP's determinant of the same state, in x2c-QZVPPall with diffuse s to f functions (on H, x2c-TZVPPall with diffuse s and p). The empty orbitals are cut to the natural ones with fillings over about 10⁻⁴, and MP2 adds the rest. The valence is correlated, with the outer core of groups 1 to 12 and the filled d shell of groups 13 and 14. It isn't extrapolated to a complete basis.", "shared_terms": "Every method's value includes the same spin–orbit shift, from two-component X2C with Boettger's screening, in a split-valence basis, with 30% exact and 70% non-collinear Slater exchange, whose spin part is scaled where a transition metal's spin would otherwise change. In tests that scaling itself lowered a state by up to 0.14 eV (2% of an ionisation energy), and which states had it isn't recorded. The shift can also miss much of a degenerate level's lowering, which matters most in small radicals of heavy metals. Adiabatic values and thresholds are for 0 K, with the same unscaled zero-point energies. Vertical ones have none. An affinity is positive where the anion lies below the neutral.", "neutrals_whose_search_was_refined_in_PBE0-D3(BJ)_in_dft": ["VO(OH)3", "V(OH)3", "VO(OH)2", "OH"]}, "checks_against_measurements": ["On 24 measured vertical ionisation energies of transition metals' compounds (d⁰ and d¹⁰ halides and oxides, metallocenes and two carbonyls), ωB97M-V is off by a mean of 0.22 eV (2.3%), which passes the limit of 5% that was set beforehand, as do its trends. It had no case like this one, so this counts as unchecked.", "On 23 measured adiabatic ionisation energies of transition metals' compounds (small oxides, carbonyls, Cp compounds and three monofluorides), ωB97M-V is off by a mean of 0.22 eV (2.9%), which passes the limit of 5% that was set beforehand, as do its trends. It had no case like this one, so this counts as unchecked.", "On 36 measured adiabatic electron affinities of transition metals' compounds (mostly oxides and carbonyls, with only two halides), ωB97M-V is off by a mean of 0.20 eV (9.8%), which passes the limit of 12% that was set beforehand, as do its trends. It had no case like this one, so this counts as unchecked.", "On 14 measured vertical detachment energies (two thirds of them of metal halides' closed-shell anions), ωB97M-V is off by a mean of 0.13 eV (2.7%), but that is too few to judge. It gave no value for 1 more. Its mean signed error is -2.0%, and its largest is 0.22 eV. Its differences between related molecules are 17% off, and 5 of the 5 that are clearly not zero have the right sign. The other methods' mean errors are PBE0-D3(BJ) 11.1% on 14, r²SCAN-D4 15.0% on 14, B2GP-PLYP-D3(BJ) 5.4% on 14, CCSD(T) 1.2% on 14.", "On 16 measured thresholds of dissociative ionisation (of halomethanes, three hydrides and three carbonyls), ωB97M-V is off by a mean of 0.25 eV (2.1%), which passes the limit of 3% that was set beforehand, as do its trends. It had no case like this one, so this counts as unchecked.", "Vertical affinities and the other thresholds have no check of their own."], "check_of_the_search": "120 of these molecules, of up to 25 atoms, were drawn at random and calculated again from other starts, with twice the search. Of 63 main-group ones, 59 kept their ionisation energies and adiabatic affinity within 0.05 eV (about 0.5% of an ionisation energy), and in 1 a value changed by over 0.2 eV or only one search found the ion. Of 57 with a transition metal, 54 kept their ionisation energies and adiabatic affinity within 0.05 eV (about 0.5% of an ionisation energy), and in none a value changed by over 0.2 eV or only one search found the ion.", "check_in_a_second_code": "Psi4 1.11 repeated ωB97M-V's single points for 56 small molecules drawn at random, from its own first guess and with no search for the electronic state. Of 99 adiabatic ionisation energies and affinities, 88 agree within 0.02 eV (about 0.2% of an ionisation energy, or 1% of an affinity), and 9 differ by over 0.1 eV. In 8 of those Psi4's total energies are the higher, as they would be if it stopped in a higher state. The median difference is 0.3 meV. ", "doubts": ["Some of these results are doubtful; see the notes after them."], "ionisation": {"vertical_ionisation_energy": {"eV": {"ωB97M-V": 11.55, "PBE0-D3(BJ)": 11.22, "r²SCAN-D4": 10.96, "B2GP-PLYP-D3(BJ)": 11.62, "CCSD(T)": 11.48}, "agreement": "They agree on its sign, and span 0.66 eV (6% of ωB97M-V's).", "of_which_eV": {"spin–orbit": 0.0}}, "adiabatic_ionisation_energy": {"eV": {"ωB97M-V": 11.05, "PBE0-D3(BJ)": 10.96, "r²SCAN-D4": 10.91, "B2GP-PLYP-D3(BJ)": 11.13, "CCSD(T)": 11.08}, "agreement": "They agree on its sign, and span 0.22 eV (2% of ωB97M-V's).", "of_which_eV": {"zero-point": -0.05, "spin–orbit": 0.0}}, "the_ion's_relaxation_from_the_neutral's_structure_in_ωB97M-V_eV": -0.45, "the_orbital_that_is_emptied_in_ωB97M-V": {"percent_on": {"O 2p": 100}, "rms_radius_Å": 1.9, "without_that_electron_it_is_a": "doublet"}}, "attachment": {"vertical_electron_affinity": {"eV": {"ωB97M-V": 0.69, "PBE0-D3(BJ)": 0.52, "r²SCAN-D4": 0.11, "B2GP-PLYP-D3(BJ)": -0.08, "CCSD(T)": 0.26}, "agreement": "They disagree on its sign, and span 0.77 eV (112% of ωB97M-V's).", "of_which_eV": {"spin–orbit": 0.0}}, "adiabatic_electron_affinity": {"eV": {"ωB97M-V": 1.69, "PBE0-D3(BJ)": 1.49, "r²SCAN-D4": 1.08, "B2GP-PLYP-D3(BJ)": 1.04, "CCSD(T)": 1.32}, "agreement": "They agree on its sign, and span 0.65 eV (38% of ωB97M-V's).", "of_which_eV": {"zero-point": 0.06, "spin–orbit": 0.0}}, "anion's_vertical_detachment_energy": {"eV": {"ωB97M-V": 2.81, "PBE0-D3(BJ)": 2.6, "r²SCAN-D4": 2.05, "B2GP-PLYP-D3(BJ)": 1.9, "CCSD(T)": 2.33}, "agreement": "They agree on its sign, and span 0.91 eV (32% of ωB97M-V's).", "of_which_eV": {"spin–orbit": 0.0}}, "the_ion's_relaxation_from_the_neutral's_structure_in_ωB97M-V_eV": -0.95, "the_extra_electron's_orbital_in_the_relaxed_anion_in_ωB97M-V": {"percent_on": {"V 3d": 79, "O 2p": 13, "beyond the free atoms' filled and partly filled shells": 5}, "rms_radius_Å": 1.1, "without_that_electron_it_is_a": "singlet"}}, "breaking": {"a_threshold_is": "The least energy that an electron has to bring, for two parts at rest in their lowest forms. An ion can appear later than that, since no barrier or rate of breaking is calculated, and attachment happens only at the molecule's resonances, which aren't calculated either. A negative threshold means that the step gives out energy. To break a bond into neutrals or an ion pair, an electron usually has to excite the molecule first, which can take several eV more than the energy given. Only the breaks that are listed were calculated, and another, such as one within a ligand or the loss of H2 or HX, may need less.", "breaks": [{"parts": [{"species": "V(OH)3", "name": "trihydroxovanadium", "spins": {"V(OH)3": "triplet", "V(OH)3⁺": "doublet", "V(OH)3⁻": "quartet"}, "in_ωB97M-V_eV": {"adiabatic ionisation energy": 7.73, "adiabatic electron affinity": 0.86}}, {"species": "O", "name": "oxygen atom", "spins": {"O": "triplet", "O⁺": "quartet", "O⁻": "doublet"}, "in_ωB97M-V_eV": {"adiabatic ionisation energy": 13.79, "adiabatic electron affinity": 1.47}}], "thresholds": [{"bond dissociation energy at 0 K": "VO(OH)3 → V(OH)3 + O", "eV": {"ωB97M-V": 5.68, "PBE0-D3(BJ)": 5.81, "r²SCAN-D4": 6.73, "B2GP-PLYP-D3(BJ)": 6.79, "CCSD(T)": 6.53}, "agreement": "They agree on its sign, and span 1.11 eV (20% of ωB97M-V's).", "of_which_eV": {"zero-point": -0.18, "spin–orbit": 0.0}}, {"dissociative ionisation": "e⁻ + VO(OH)3 → V(OH)3⁺ + O + 2 e⁻", "eV": {"ωB97M-V": 13.41, "PBE0-D3(BJ)": 13.42, "r²SCAN-D4": 13.98, "B2GP-PLYP-D3(BJ)": 14.17, "CCSD(T)": 14.01}, "agreement": "They agree on its sign, and span 0.76 eV (6% of ωB97M-V's).", "of_which_eV": {"zero-point": -0.16, "spin–orbit": 0.0}, "dissociation_energy_of_VO(OH)3⁺_into_these_in_ωB97M-V_eV": 2.36}, {"dissociative ionisation": "e⁻ + VO(OH)3 → V(OH)3 + O⁺ + 2 e⁻", "eV": {"ωB97M-V": 19.47, "PBE0-D3(BJ)": 19.64, "r²SCAN-D4": 20.42, "B2GP-PLYP-D3(BJ)": 20.43, "CCSD(T)": 20.03}, "agreement": "They agree on its sign, and span 0.96 eV (5% of ωB97M-V's).", "of_which_eV": {"zero-point": -0.18, "spin–orbit": 0.0}, "dissociation_energy_of_VO(OH)3⁺_into_these_in_ωB97M-V_eV": 8.42}, {"dissociative attachment": "e⁻ + VO(OH)3 → V(OH)3⁻ + O", "eV": {"ωB97M-V": 4.82, "PBE0-D3(BJ)": 4.94, "r²SCAN-D4": 5.97, "B2GP-PLYP-D3(BJ)": 5.9, "CCSD(T)": 5.66}, "agreement": "They agree on its sign, and span 1.15 eV (24% of ωB97M-V's).", "of_which_eV": {"zero-point": -0.2, "spin–orbit": 0.0}, "dissociation_energy_of_VO(OH)3⁻_into_these_in_ωB97M-V_eV": 6.52}, {"dissociative attachment": "e⁻ + VO(OH)3 → V(OH)3 + O⁻", "eV": {"ωB97M-V": 4.21, "PBE0-D3(BJ)": 4.44, "r²SCAN-D4": 5.24, "B2GP-PLYP-D3(BJ)": 5.41, "CCSD(T)": 5.14}, "agreement": "They agree on its sign, and span 1.20 eV (29% of ωB97M-V's).", "of_which_eV": {"zero-point": -0.18, "spin–orbit": 0.0}, "dissociation_energy_of_VO(OH)3⁻_into_these_in_ωB97M-V_eV": 5.9}, {"ion pair": "e⁻ + VO(OH)3 → V(OH)3⁺ + O⁻ + e⁻", "eV": {"ωB97M-V": 11.94, "PBE0-D3(BJ)": 12.05, "r²SCAN-D4": 12.49, "B2GP-PLYP-D3(BJ)": 12.8, "CCSD(T)": 12.62}, "agreement": "They agree on its sign, and span 0.86 eV (7% of ωB97M-V's).", "of_which_eV": {"zero-point": -0.16, "spin–orbit": 0.0}}]}, {"parts": [{"species": "VO(OH)2", "name": "dihydroxooxovanadium", "spins": {"VO(OH)2": "doublet", "VO(OH)2⁺": "singlet", "VO(OH)2⁻": "triplet"}, "in_ωB97M-V_eV": {"adiabatic ionisation energy": 8.98, "adiabatic electron affinity": 1.36}}, {"species": "OH", "name": "hydroxyl radical", "spins": {"OH": "doublet", "OH⁺": "triplet", "OH⁻": "singlet"}, "in_ωB97M-V_eV": {"adiabatic ionisation energy": 12.98, "adiabatic electron affinity": 1.7}}], "thresholds": [{"bond dissociation energy at 0 K": "VO(OH)3 → VO(OH)2 + OH", "eV": {"ωB97M-V": 3.84, "PBE0-D3(BJ)": 3.91, "r²SCAN-D4": 4.31, "B2GP-PLYP-D3(BJ)": 4.37, "CCSD(T)": 4.25}, "agreement": "They agree on its sign, and span 0.53 eV (14% of ωB97M-V's).", "of_which_eV": {"zero-point": -0.17, "spin–orbit": 0.0}}, {"dissociative ionisation": "e⁻ + VO(OH)3 → VO(OH)2⁺ + OH + 2 e⁻", "eV": {"ωB97M-V": 12.82, "PBE0-D3(BJ)": 12.77, "r²SCAN-D4": 12.85, "B2GP-PLYP-D3(BJ)": 12.65, "CCSD(T)": 12.9}, "agreement": "They agree on its sign, and span 0.25 eV (2% of ωB97M-V's).", "of_which_eV": {"zero-point": -0.13, "spin–orbit": 0.0}, "dissociation_energy_of_VO(OH)3⁺_into_these_in_ωB97M-V_eV": 1.77}, {"dissociative ionisation": "e⁻ + VO(OH)3 → VO(OH)2 + OH⁺ + 2 e⁻", "eV": {"ωB97M-V": 16.82, "PBE0-D3(BJ)": 16.86, "r²SCAN-D4": 17.3, "B2GP-PLYP-D3(BJ)": 17.3, "CCSD(T)": 17.17}, "agreement": "They agree on its sign, and span 0.48 eV (3% of ωB97M-V's).", "of_which_eV": {"zero-point": -0.22, "spin–orbit": 0.0}, "dissociation_energy_of_VO(OH)3⁺_into_these_in_ωB97M-V_eV": 5.77}, {"dissociative attachment": "e⁻ + VO(OH)3 → VO(OH)2⁻ + OH", "eV": {"ωB97M-V": 2.48, "PBE0-D3(BJ)": 2.63, "r²SCAN-D4": 3.29, "B2GP-PLYP-D3(BJ)": 3.37, "CCSD(T)": 3.11}, "agreement": "They agree on its sign, and span 0.89 eV (36% of ωB97M-V's).", "of_which_eV": {"zero-point": -0.25, "spin–orbit": 0.0}, "dissociation_energy_of_VO(OH)3⁻_into_these_in_ωB97M-V_eV": 4.17}, {"dissociative attachment": "e⁻ + VO(OH)3 → VO(OH)2 + OH⁻", "eV": {"ωB97M-V": 2.14, "PBE0-D3(BJ)": 2.33, "r²SCAN-D4": 2.69, "B2GP-PLYP-D3(BJ)": 2.63, "CCSD(T)": 2.47}, "agreement": "They agree on its sign, and span 0.55 eV (26% of ωB97M-V's).", "of_which_eV": {"zero-point": -0.17, "spin–orbit": 0.0}, "dissociation_energy_of_VO(OH)3⁻_into_these_in_ωB97M-V_eV": 3.83}, {"ion pair": "e⁻ + VO(OH)3 → VO(OH)2⁺ + OH⁻ + e⁻", "eV": {"ωB97M-V": 11.11, "PBE0-D3(BJ)": 11.2, "r²SCAN-D4": 11.23, "B2GP-PLYP-D3(BJ)": 10.92, "CCSD(T)": 11.12}, "agreement": "They agree on its sign, and span 0.31 eV (3% of ωB97M-V's).", "of_which_eV": {"zero-point": -0.13, "spin–orbit": 0.0}}]}], "notes": ["In ωB97M-V the lowest dissociative ionisation here is e⁻ + VO(OH)3 → VO(OH)2⁺ + OH + 2 e⁻, at 12.82 eV. It's the lowest in the other methods too.", "In ωB97M-V the lowest dissociative attachment here is e⁻ + VO(OH)3 → VO(OH)2 + OH⁻, at 2.14 eV. It's the lowest in the other methods too."]}, "structures": [{"species": "VO(OH)3", "spin": "singlet", "in_ωB97X-D3(BJ)": {"parts": [{"part": "V", "count": 1, "Hirshfeld_charge_e": 0.65}, {"part": "O", "count": 1, "distances_Å": {"V–O": 1.552}, "Hirshfeld_charge_e": -0.3}, {"part": "OH", "count": 3, "distances_Å": {"V–O": 1.767}, "Hirshfeld_charge_e": -0.12}], "angles_degrees": {"O–V–O": [109, 110]}, "zero_point_energy_eV": 1.216, "harmonic_wavenumbers_cm⁻¹": "239 241 261 264 265 313 387 391 659 660 679 750 817 817 1166 3898 3899 3905", "atoms_Å": "V 0.000 0.000 0.000; O -1.072 -0.899 -0.672; O -0.694 0.772 1.430; H -1.605 0.614 1.693; O 0.527 1.237 -1.147; H 0.162 1.286 -2.035; O 1.380 -0.996 0.475; H 1.397 -1.942 0.307"}}, {"species": "VO(OH)3⁺", "spin": "doublet", "⟨S²⟩_in_ωB97M-V": 0.76, "starts_relaxed": {"by the learned potential": 32, "by DFT": 9}, "in_ωB97X-D3(BJ)": {"parts": [{"part": "V", "count": 1, "Hirshfeld_charge_e": 0.78, "Hirshfeld_spin": -0.05}, {"part": "O", "count": 1, "distances_Å": {"V–O": 1.536}, "Hirshfeld_charge_e": -0.17, "Hirshfeld_spin": 0.1}, {"part": "OH", "count": 2, "distances_Å": {"V–O": 1.71}, "Hirshfeld_charge_e": 0.02, "Hirshfeld_spin": 0.0}, {"part": "OH", "count": 1, "distances_Å": {"V–O": 2.019}, "Hirshfeld_charge_e": 0.35, "Hirshfeld_spin": 0.93}], "angles_degrees": {"O–V–O": [97, 110, 112, 113, 114]}, "zero_point_energy_eV": 1.164, "harmonic_wavenumbers_cm⁻¹": "134 144 204 257 277 300 411 512 514 577 625 651 850 923 1165 3630 3798 3809", "atoms_Å": "V 0.000 0.000 0.000; O -0.987 -0.985 -0.645; O -0.653 0.778 1.376; H -1.495 0.665 1.842; O 0.687 1.073 -1.147; H 0.586 1.148 -2.107; O 1.373 -1.361 0.582; H 2.076 -1.735 0.004"}}, {"species": "VO(OH)3⁻", "spin": "doublet", "⟨S²⟩_in_ωB97M-V": 0.76, "starts_relaxed": {"by the learned potential": 32, "by DFT": 9}, "in_ωB97X-D3(BJ)": {"parts": [{"part": "V", "count": 1, "Hirshfeld_charge_e": 0.4, "Hirshfeld_spin": 0.96}, {"part": "O", "count": 1, "distances_Å": {"V–O": 1.603}, "Hirshfeld_charge_e": -0.47, "Hirshfeld_spin": -0.05}, {"part": "OH", "count": 1, "distances_Å": {"V–O": 1.869}, "Hirshfeld_charge_e": -0.29, "Hirshfeld_spin": 0.01}, {"part": "OH", "count": 1, "distances_Å": {"V–O": 1.88}, "Hirshfeld_charge_e": -0.32, "Hirshfeld_spin": 0.03}, {"part": "OH", "count": 1, "distances_Å": {"V–O": 1.898}, "Hirshfeld_charge_e": -0.32, "Hirshfeld_spin": 0.04}], "angles_degrees": {"O–V–O": [93, 108, 111, 114, 117]}, "zero_point_energy_eV": 1.159, "harmonic_wavenumbers_cm⁻¹": "113 181 206 211 253 310 364 407 589 603 625 649 726 756 1040 3870 3892 3895", "atoms_Å": "V 0.000 0.000 0.000; O -1.191 -0.863 0.637; O -0.466 1.202 -1.354; H 0.284 1.625 -1.779; O 1.125 0.821 1.263; H 1.976 0.374 1.260; O 1.380 -1.116 -0.673; H 1.063 -1.762 -1.307"}}], "notes_on_the_results": {"doubts": ["ωB97M-V is 0.93 eV from CCSD(T) for e⁻ + VO(OH)3 → V(OH)3 + O⁻ (and over 0.35 eV for the adiabatic electron affinity, the vertical electron affinity, the anion's vertical detachment energy and 8 more thresholds), so the main value is unsure.", "CCSD(T) is unsure, since its triples move it by 1.72 eV for e⁻ + VO(OH)3 → V(OH)3⁻ + O (and over 0.6 eV for the adiabatic electron affinity, the vertical electron affinity, the anion's vertical detachment energy and 8 more thresholds).", "In the reference determinant of CCSD(T), VO(OH)3⁺ at the neutral's structure is a mixture of spins (⟨S²⟩ is 0.92, against 0.75 for a pure doublet), which makes CCSD(T) and B2GP-PLYP-D3(BJ) less sure."]}, "run_times": ["ωB97X-D3(BJ) relaxations of a neutral species, with its vibrations, and its single points in four functionals and with spin–orbit coupling, and its ions at that structure, its Hartree–Fock orbitals and its dipole in small fields, in PySCF, 5 runs (1 to 8 atoms): 21 to 893 s each on 4 vCPUs (AMD EPYC).", "CCSD(T) in a quadruple-zeta basis, in PySCF, 18 runs (6 to 8 atoms): 98 to 1,602 s each on 16 vCPUs (AMD EPYC, Intel Xeon).", "search over the ions' shapes, conformers and spins, with the learned potential OrbMol-v2, 3 runs (6 to 8 atoms): 42 to 59 s each on 4 vCPUs (AMD EPYC).", "ωB97X-D3(BJ) relaxations of a cation, with its vibrations, and its single points in four functionals and with spin–orbit coupling, in PySCF, 5 runs (1 to 8 atoms): 7 to 1,296 s each on 4 vCPUs (AMD EPYC).", "ωB97X-D3(BJ) relaxations of an anion, with its vibrations, and its single points in four functionals and with spin–orbit coupling, in PySCF, 5 runs (1 to 8 atoms): 10 to 1,928 s each on 4 vCPUs (AMD EPYC).", "CCSD(T) in a quadruple-zeta basis, in PySCF, 6 runs (1 to 2 atoms): 5 to 10 s each on 4 vCPUs (AMD EPYC)."]}